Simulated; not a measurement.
{"formula": "Hf2NbBi", "space_group": "P4/mmm", "property": "relaxed structure and formation energy", "method": {"name": "r²SCAN", "program": "dft", "known_error": "On compounds other than oxides and halides in our tests, it missed measured formation enthalpies by 0.06 eV per atom and volumes by 1.6% on average. Its competing phases and elements may have used any of our builds. Put on one zero, their energies agreed within 0.13 meV per atom in nine of ten, but about one magnetic run in fifty ended in another state."}, "notes": ["A learned potential took the relaxation's first steps, and DFT finished it. No distortion of lower symmetry was looked for, except any that an order of spins or orbitals brings, so the crystal may be unstable against one.", "The values with spin–orbit coupling rest on a further run, with no atom moved. All the others leave it out. In our tests on four compounds of Pb, formation energies lay 0.12 eV per atom below measured enthalpies on average without the coupling, and 0.03 below with it.", "The hull is built from a list of measured and predicted phases of these elements, in the same method. Most of those were relaxed by a learned potential and then loosely by DFT, which in a few left the potential's cell as it was.", "In our tests the cohesive energies of 22 transition metals missed by 0.4 eV per atom on average, and a compound carries its elements' errors in proportion.", "Without spin–orbit coupling, which lowers free atoms of Tl, Pb, Bi and Po, the cohesive energy is too high.", "The states at the Fermi level are averaged over about 0.1 eV.", "The formation energy is relative to hcp Hf, bcc Nb and rhombohedral Bi.", "Our list of phases has no other structure of this formula, so none was compared."], "values": {"formation_energy_eV_per_atom": -0.159, "energy_above_hull_meV_per_atom": 0, "cohesive_energy_eV_per_atom": 5.52, "band_gap_eV": 0.0, "states_at_fermi_level_per_eV_per_atom": 0.58, "unenhanced_sommerfeld_coefficient_mJ_per_K2_per_mol_of_atoms": 1.36, "density_g_per_cm3": 12.75, "volume_Å3_per_atom": 21.45, "magnetic_order": "none", "formation_energy_with_spin_orbit_eV_per_atom": -0.137, "band_gap_with_spin_orbit_eV": 0.0, "states_at_fermi_level_with_spin_orbit_per_eV_per_atom": 0.6, "dimensions_of_bonding": 3, "is_polar": false, "nearest_neighbours_Å": {"Hf–Nb": 3.0, "Hf–Bi": 3.09}, "neighbours": {"Hf": "4 Nb at 3.00 Å, 6 Hf (1 at 3.02, 1 at 3.35 and 4 at 3.67 Å) and 4 Bi at 3.09 Å", "Nb": "8 Hf at 3.00 Å and 2 Bi at 3.18 Å", "Bi": "8 Hf at 3.09 Å and 2 Nb at 3.18 Å"}, "shortest_distances_of_other_pairs_Å": {"Nb–Nb": 3.67, "Bi–Bi": 3.67}, "lowest_mixture_of_other_formulas": [{"formula": "Hf2Bi", "space_group": "C2/m", "share_of_atoms": 0.75, "formation_energy_eV_per_atom": -0.212, "structure_is_from": "the Materials Project"}, {"formula": "Nb", "share_of_atoms": 0.25}], "energy_above_that_mixture_meV_per_atom": 0}, "structure": {"cell": {"a": 3.672, "c": 6.365}, "sites": [["Hf", "2g", 0, 0, 0.2372], ["Nb", "1c", 0.5, 0.5, 0], ["Bi", "1d", 0.5, 0.5, 0.5]], "relaxed_in": "r²SCAN", "before_relaxation": {"source": "a calculated one from the Open Quantum Materials Database", "space_group": "P4/mmm", "cell": {"a": 3.672, "c": 6.424}, "sites": [["Hf", "2g", 0, 0, 0.2346], ["Nb", "1c", 0.5, 0.5, 0], ["Bi", "1d", 0.5, 0.5, 0.5]]}}, "notes_on_the_results": {"notes": ["No lower state came from starting with parallel or opposed spins."]}, "run_times": {"relaxation_and_ground_state": ["The learned potential PET-MAD, first guess at the structure, which DFT may not use (4 atoms): 15 s on 4 vCPUs (AMD EPYC).", "r²SCAN single point, 12 runs: from 6 s (4 atoms, 384 k-points, light settings) to 26 s (8 atoms, 250 k-points, spin-polarised, light settings) on 4 vCPUs (AMD EPYC), summing to 2.2 min.", "r²SCAN relaxation (4 atoms, 392 k-points, 5 steps): 10 s on 4 vCPUs (AMD EPYC).", "r²SCAN relaxation (4 atoms, 2,366 k-points, 5 steps): 15 s on 16 vCPUs (AMD EPYC).", "r²SCAN single point with band energies (4 atoms, 486 k-points, bands at 233 k-points): 14 s on 4 vCPUs (AMD EPYC).", "r²SCAN single point with density of states (4 atoms, 1,728 k-points): 18 s on 4 vCPUs (AMD EPYC).", "r²SCAN+SOC single point with density of states (4 atoms, 1,728 k-points): 19 s on 16 vCPUs (AMD EPYC).", "Together these used 22 vCPU-minutes."]}}